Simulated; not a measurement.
{"formula": "Ba3LaRu2O9", "space_group": "P6_3/mmc", "property": "band gap and magnetic moments under pressure", "method": {"name": "r²SCAN, from cells of slightly less and more volume with the shape and atoms relaxed, at 0 K", "program": "dft", "known_error": "In our tests of r²SCAN on nine mostly stiff crystals without moments, the gap's dE/d ln V was on average 1.0 eV from the measured one and its dE/dP 7 meV per GPa, though a soft crystal's error per GPa can be many times that, and those tests say nothing of a magnet's slopes."}, "notes": ["The remaining notes are on the crystal's structure and ground state.", "r²SCAN can choose the wrong magnetic order, or give one to a crystal that really has none."], "caution": "Some of these results are doubtful; see the notes after them.", "values": {"gap_slope_with_pressure_meV_per_GPa": null, "gap_slope_with_log_volume_eV": null, "least_direct_gap_slope_with_log_volume_eV": 2.44, "log_moment_slope_with_log_volume": 0.14, "hydrostatic_bulk_modulus_GPa": 116}, "structure": {"cell": {"a": 5.959, "c": 15.134}, "sites": [["Ba", "2b", 0, 0, 0.25], ["Ba", "4f", "1/3", "2/3", 0.1121], ["La", "2a", 0, 0, 0], ["Ru", "4f", "1/3", "2/3", 0.6654], ["O", "6h", 0.5102, 0.0204, 0.25], ["O", "12k", 0.1777, 0.3554, 0.5965]], "relaxed_in": "r²SCAN", "starting_structure": "a calculated one from the Materials Project"}, "ground_state": {"method": "r²SCAN", "program": "dft", "energy_above_hull_meV_per_atom": 0, "band_gap_eV": 0.64, "magnetic_order": "antiferromagnetic"}, "notes_on_the_results": {"notes": ["With 2% less and more volume (steps of 0.02 in ln V), and the shape and atoms relaxed, in the same magnetic order, the pressure changes by +2.42 and −2.21 GPa, which is a bulk modulus of 116 GPa. Each 1% of volume changes a by 0.32% and c by 0.37%.", "The r²SCAN gap changes by −14 meV when squeezed and by −45 meV when stretched. Those make no single slope, as the top of the valence bands moves to another k-point when squeezed. The squeezed side alone gives a dE/d ln V of 0.69 eV and the stretched side −2.24, and neither counts as a result.", "The least direct gap changes by −50 meV when squeezed and by +48 meV when stretched, so its dE/d ln V is 2.44 eV and its dE/dP is −21.1 meV per GPa.", "The integral of the spin density's size, which is 0.34 μB per atom, changes by −0.28% when squeezed and by +0.27% when stretched, so d ln m/d ln V is 0.14.", "Its elastic constants didn't settle whether the structure is mechanically stable, and these results are for it with its symmetry kept.", "The remaining notes are on the crystal's structure and ground state.", "Without a U, the gap in r²SCAN of a compound with moments on an open d shell can be several times too narrow.", "The ground state leaves out spin–orbit coupling, which is strong on Ru, and can change or remove the moments, and with them the order and any gap."]}, "run_times": {"this_property": ["r²SCAN relaxation in a fixed cell, 6 runs (60 atoms, 40 k-points, spin-polarised): from 64 s (3 steps) to 2.2 min (6 steps) on 16 vCPUs (AMD EPYC), summing to 9.7 min.", "r²SCAN single point with band energies, 3 runs (60 atoms, 40 k-points, spin-polarised): from 1.7 min (bands at 40 k-points) to 1.9 min (bands at 41 k-points) on 16 vCPUs (AMD EPYC), summing to 5.5 min.", "Together these used 4.0 vCPU-hours."]}}